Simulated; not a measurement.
{"formula": "Ba2InZrO6", "space_group": "Fm-3m", "property": "magnetic ordering temperature, exchange couplings and magnons", "method": {"name": "r²SCAN linear response, with a classical Monte Carlo", "program": "The DFT code and UppASD 6.0.2"}, "notes": ["These values belong to the calculated collinear order, which may well not be the real one, and another order would have others.", "The spins are turned slightly, with all the electrons free to relax, and the energy is mapped on E = −Σ J e·e over pairs of unit vectors, so a positive J favours parallel spins.", "The Curie–Weiss temperature is much rougher than an ordering temperature, and can have the wrong sign where couplings compete.", "A coupling's neighbours are the number of such pairs that an atom of its first site has, on average.", "The remaining notes are on the crystal's structure and ground state.", "r²SCAN can give a metal moments that are too large, or that the real one lacks, and can choose the wrong order."], "caution": "Some of these results are doubtful; see the notes after them.", "values": {"curie_temperature_K": 140, "mean_field_temperature_K": 173, "curie_weiss_temperature_K": 173, "model_keeps_the_order": true, "magnon_bandwidth_meV": 706, "spin_wave_stiffness_meV_Å2": 1300, "exchange_stiffness_pJ_per_m": 3.4, "mean_spins_with_what_they_induce_μB": {"O": 0.17}, "chief_couplings": [{"pair": "O–O", "distance_Å": 2.94, "neighbours": 4, "J_meV": 3.86}, {"pair": "O–O", "distance_Å": 3.03, "neighbours": 4, "J_meV": 3.07}, {"pair": "O–O", "distance_Å": 4.16, "neighbours": 1, "J_meV": 5.49}, {"pair": "O–O", "distance_Å": 4.23, "neighbours": 4, "J_meV": 0.77}, {"pair": "O–O", "distance_Å": 4.29, "neighbours": 1, "J_meV": 3.66}, {"pair": "O–O", "distance_Å": 5.18, "neighbours": 16, "J_meV": -0.55}, {"pair": "O–O", "distance_Å": 5.98, "neighbours": 8, "J_meV": 1.12}, {"pair": "O–O", "distance_Å": 5.98, "neighbours": 4, "J_meV": 0.18}]}, "structure": {"cell": {"a": 8.451}, "sites": [["Ba", "8c", 0.25, 0.25, 0.25], ["In", "4a", 0, 0, 0], ["Zr", "4b", 0.5, 0.5, 0.5], ["O", "24e", 0.2538, 0, 0]], "relaxed_in": "r²SCAN", "starting_structure": "a calculated one from the Materials Project"}, "ground_state": {"method": "r²SCAN", "program": "dft", "energy_above_hull_meV_per_atom": 67, "magnetic_order": "ferromagnetic"}, "notes_on_the_results": {"notes": ["No d or f shell in it has a moment of over 0.25 μB, so the model takes the atoms with the largest moments for its spins. Such moments needn't act as rigid spins, so its temperatures may be far off.", "An oxide or a halide without a gap is often a false metal, whose couplings can be far from the real crystal's.", "In this calculation it is a metal.", "All of one atom's couplings add up to: O +44.7 meV. The model fades them out between 12 and 24 Å, and each sum is of the faded ones, though the chief couplings are given whole.", "In the model this order is stable against every small turn, so no spiral, canting or other order lies lower.", "Moments this small change their size as they turn, which the model leaves out, so the temperatures may be wrong by a factor of two or more.", "The magnons are from linear spin-wave theory without anisotropy. The higher magnons would be broadened by the electrons' spin flips. The model holds these small moments at a fixed size, so its magnons may be far off.", "The response is on a k-mesh of 729 points, with a smearing of 0.1 eV.", "A metal's distant couplings converge slowly. In our test on 142 metals of up to 16 atoms, by the force theorem, a k-mesh 1.5 times as fine, with the couplings faded out by 36 Å, changed the mean-field temperature by a median 1%. It changed those stiffnesses and magnon speeds that we would give as values by a median 3%, and one in ten by over 14%, and it reversed the order's stability against small turns in 9 of the metals.", "The remaining notes are on the crystal's structure and ground state.", "The crystal's carriers and moments are those of holes in its anions' p bands. A functional without exact exchange spreads such holes too far, and so can a hybrid on the same symmetric structure. A real crystal would probably trap them, on single anions or in bonds between two, and not be a magnetic metal."]}, "run_times": {"this_property": ["r²SCAN single point (10 atoms, 5×5×5 k-mesh, spin-polarised, light settings): 6 s on 4 vCPUs (AMD EPYC).", "r²SCAN single point with exchange couplings (10 atoms, 9×9×9 k-mesh, spin-polarised): 11 min on 4 vCPUs (Intel Xeon).", "UppASD, classical Heisenberg Monte Carlo temperature scan with the model's ground state and spin waves (6 spins and 6,858 couplings per cell, supercells of some thousands of spins): 5.0 min on 4 vCPUs (Intel Xeon).", "Together these used 64 vCPU-minutes."]}}